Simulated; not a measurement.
{"formula": "LuSbI6", "space_group": "C2", "property": "relaxed structure and formation energy", "method": {"name": "r²SCAN+rVV10", "program": "our DFT code", "known_error": "On layered crystals in our tests, it missed measured formation enthalpies by 0.08 eV per atom and volumes by 1.9% on average. Its competing phases and elements may have used any of our builds. Put on one zero, their energies agreed within 0.13 meV per atom in nine of ten, but about one magnetic run in fifty ended in another state."}, "notes": ["A learned potential took the relaxation's first steps, and DFT finished it. No distortion of lower symmetry was looked for, except any that an order of spins or orbitals brings, so the crystal may be unstable against one.", "The values with spin–orbit coupling rest on a further run, with no atom moved. All the others leave it out. In our tests on six compounds, our DFT code and VASP differed by 0.01 eV per atom on average in the coupling's effect on the formation energy.", "The hull is built from a list of measured and predicted phases of these elements, in the same method. Most of those were relaxed by a learned potential and then loosely by DFT, which in a few left the potential's cell as it was.", "A label such as I1 counts that element's sites, in the structure's order.", "Through its 6 I, Lu shares edges with 3 Sb. Through its 6 I, Sb shares edges with 3 Lu.", "Our list of phases has no other structure of this formula, so none was compared.", "The gap of a halide in r²SCAN+rVV10 is typically 25 to 35% too narrow, by our tests.", "With spin–orbit coupling a gap in r²SCAN+rVV10 is usually too narrow, so it needn't be nearer the real one than the gap without."], "structure": {"cell": {"a": 7.424, "b": 12.857, "c": 7.347, "beta": 109.47}, "sites": [["Lu", "2a", 0, 0, 0], ["Sb", "2a", 0, 0.3333, 0], ["I", "4c", 0.24, 0.1635, 0.253], ["I", "4c", 0.2441, 0.9977, 0.7514], ["I", "4c", 0.2482, 0.8385, 0.2492]], "relaxed_in": "r²SCAN+rVV10", "before_relaxation": {"source": "a guess, made by putting other elements into another crystal's structure, and relaxing or resizing it with learned potentials", "space_group": "C2", "cell": {"a": 7.535, "b": 13.035, "c": 7.651, "beta": 108.83}, "sites": [["Lu", "2a", 0, 0, 0], ["Sb", "2a", 0, 0.3336, 0], ["I", "4c", 0.2325, 0.1638, 0.24], ["I", "4c", 0.2429, 0.9943, 0.7595], ["I", "4c", 0.2481, 0.8421, 0.2407]]}}, "values": {"formation_energy_eV_per_atom": -0.95, "energy_above_hull_meV_per_atom": 3, "cohesive_energy_eV_per_atom": 2.96, "band_gap_eV": 2.61, "gap_is_direct": false, "least_direct_gap_eV": 2.7, "density_g_per_cm3": 5.31, "volume_Å3_per_atom": 41.33, "magnetic_order": "none", "formation_energy_with_spin_orbit_eV_per_atom": -0.932, "band_gap_with_spin_orbit_eV": 2.34, "least_direct_gap_with_spin_orbit_eV": 2.41, "dimensions_of_bonding": 2, "is_polar": true, "nearest_neighbours_Å": {"Lu–I": 2.97, "Sb–I": 3.02}, "neighbours": {"Lu": "6 I at 2.97 Å [LuI₆ octahedron]", "Sb": "6 I (4 at 3.02 and 2 at 3.03 Å) [SbI₆ octahedron]", "I1": "1 Lu at 2.97 Å and 1 Sb at 3.03 Å", "I2": "1 Lu at 2.97 Å and 1 Sb at 3.02 Å", "I3": "1 Lu at 2.97 Å and 1 Sb at 3.02 Å"}, "lowest_mixture_of_other_formulas": [{"formula": "LuI3", "space_group": "R-3", "share_of_atoms": 0.5, "formation_energy_eV_per_atom": -1.539, "structure_is_by_analogy": true}, {"formula": "SbI3", "space_group": "R-3", "share_of_atoms": 0.5, "formation_energy_eV_per_atom": -0.367, "structure_is_from": "the Materials Project"}], "energy_above_that_mixture_meV_per_atom": 3}, "notes_on_the_results": {"notes": ["The strongest bonds, judged by their lengths, form layers, and the shortest contact between those is I–I at 4.23 Å.", "The formation energy is relative to hcp Lu (ferromagnetic in r²SCAN+rVV10, unlike the real metal; the moments lower that metal by about 25 meV per Lu atom), rhombohedral Sb and solid I₂.", "The relaxed crystal is itself among the listed phases, one built by analogy with a form of YSbI₆.", "No moments survive from a start with parallel spins.", "The band gap is indirect, from a point near k = (0.21, 0.21, 0.18) to the zone-boundary point k = (0.5, 0.5, −0.5). The least direct gap lies at a point near k = (0.23, 0, 0.3). Here k is in the reciprocal axes of the conventional cell."]}, "run_times": {"relaxation_and_ground_state": ["The learned potential PET-MAD, first guess at the structure, which DFT may not use (8 atoms): 14 s on 4 vCPUs (AMD EPYC).", "Our DFT code, r²SCAN+rVV10 single point, 2 runs (8 atoms, 3×3×3 k-mesh): 18 s and 39 s (spin-polarised) on 4 vCPUs (Intel Xeon).", "Our DFT code, r²SCAN+rVV10 relaxation (8 atoms, 3×3×3 k-mesh, 7 steps): 51 s on 4 vCPUs (Intel Xeon).", "Our DFT code, r²SCAN+rVV10 relaxation (8 atoms, 5×5×5 k-mesh, 2 steps): 22 s on 16 vCPUs (Intel Xeon).", "Our DFT code, r²SCAN+rVV10 single point with band energies (8 atoms, 3×3×3 k-mesh, bands at 78 k-points): 30 s on 16 vCPUs (Intel Xeon).", "Our DFT code, r²SCAN+rVV10 single point with band energies, 2 runs (8 atoms, 3×3×3 k-mesh): 36 s (bands at 27 k-points) and 39 s (bands at 41 k-points) on 4 vCPUs (Intel Xeon).", "Our DFT code, r²SCAN+rVV10+SOC single point with band energies, 2 runs (8 atoms, 3×3×3 k-mesh): 12 s (bands at 15 k-points) and 22 s (with a search for the band edges over many further k-points) on 16 vCPUs.", "Together these used 36 vCPU-minutes."]}}